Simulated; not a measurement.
{"formula": "BaWO4", "space_group": "I4_1/a", "property": "point defect", "of": {"defect": "Ta on W's site"}, "method": {"name": "HSE06 supercell at one k-point, with the atoms held where r²SCAN left them after a search in PBEsol, and corrected for its size", "program": "VASP 6.6.1, with our DFT code for the band gap and the permittivities, and pydefect 0.10.1 for the correction", "known_error": "Only two deep acceptors' levels were checked, which were 0.06 and 0.13 eV deeper than measured; it binds localised holes less deeply than our study in r²SCAN, by up to 2 eV in the widest gaps."}, "notes": ["Charges from +3 to −1 were calculated, in a supercell of 60 atoms whose images lie 10.9 Å apart. There, at one mean-value k-point, away from Γ, VASP relaxed 18 defect structures with PBEsol, and then, with r²SCAN, the best at each charge that the defect held. A relaxation stops, often at its first step in the second functional, once it is predicted to gain under 4 meV more in the first or 8 meV in the second, and that gain is counted. One that runs out of steps may have up to 50 meV left. The size correction (after Kumagai and Oba) uses a static permittivity of 7.6 to 9.2 by axis.", "Where Ta has a partly filled d or f shell, its levels are less sure, since its structures and spins are r²SCAN's, and a hybrid too can misplace such a shell.", "This Ta has no valence electron left to give once the defect's charge is −1, so at +1 the further holes are on the host's atoms, some of which may have formed a new bond. Only the nearest neighbours are listed, so longer bonds may be left out.", "In such a compound of W, HSE06's gap may be too wide as well as too narrow, and the levels' depths err with it.", "The remaining notes are on the crystal's structure and ground state.", "In a wide-gap oxide of Ti, V, Nb, Ta, Mo or W, the gap in r²SCAN is typically 0 to 15% below the measured edge of absorption, by our tests."], "caution": "Some of these results are doubtful; see the notes after them.", "values": {"host_band_gap_eV": 6.32, "stable_charges": [1, -1], "further_charges_may_be_stable": true, "transition_levels": [{"charges": "+1/-1", "above_valence_band_eV": 1.61, "below_conduction_band_eV": 4.71}]}, "structure": {"origin_choice": 2, "cell": {"a": 5.643, "c": 12.684}, "sites": [["Ba", "4a", 0, 0.25, 0.125], ["W", "4b", 0, 0.25, 0.625], ["O", "16f", 0.125, 0.0196, 0.7036]], "relaxed_in": "r²SCAN", "starting_structure": "a calculated one from the Materials Project"}, "ground_state": {"method": "r²SCAN", "program": "our DFT code", "energy_above_hull_meV_per_atom": 0, "magnetic_order": "none"}, "notes_on_the_results": {"notes": ["VASP then ran HSE06 on five of the defect's structures and on the perfect cell, with the atoms held. Those are the states that were stable in r²SCAN or might become so, and the hybrid hasn't tested any other charge. The valence-band top is the perfect cell's highest level, moved by r²SCAN's step from its k-point to the true top, and the gap of 6.3 eV is HSE06's by our DFT code. These values leave out spin–orbit coupling, which narrows the ground state's gap by 0.05 eV.", "A charge of +2 isn't counted, since in r²SCAN the last carrier at +2 lies on the host, and is repelled by the defect.", "As the Fermi level rises through the gap, the defect's charge seems to go from +2 to +1, then −1. (+2/+1) isn't settled, and came out 0.47 eV above the valence-band top and 5.85 eV below the conduction-band bottom. (+1/−1) lies 1.61 eV above the valence-band top and 4.71 eV below the conduction-band bottom. It takes more than one electron at once (negative U), and there the charge 0 lies 0.24 eV higher.", "Counting from the valence-band top, the study from r²SCAN's energies, in the same gap, has (+2/+1) at 0.63 eV; (+1/0) unsettled at 1.09 eV; (0/−1) at 1.86 eV. That study's energy at a charge of 0 isn't plain r²SCAN's, whose self-interaction tends to spread a carrier. The trapped hole's energy is taken from its orbital, as calculated in the same structure without that carrier. Not all of that study's levels are settled.", "At a charge of −1, it has 4 O at 1.86 Å, where W had 4 O at 1.78 Å. At a charge of +1, it has 5 O at 1.80 to 2.04 Å, where W had 4 O at 1.78 Å, and lies 0.8 Å off the site, and one O atom has moved 1.5 Å off its site. At a charge of +2, with one unpaired electron and 83% of the atoms' spin on two O, it has 5 O at 1.78 to 2.09 Å, where W had 4 O at 1.78 Å, and lies 0.9 Å off the site, and one O atom has moved 1.6 Å off its site.", "At a charge of +2, HSE06 leaves a force of 2.4 eV/Å, net of any in the perfect cell, on an atom, so that state might gain up to some tenths of an eV by relaxing. With self-interaction taken out, the study in r²SCAN traps a hole 1.86 eV from the valence-band top, at a charge of 0. Methods can differ by half an eV or more on such a carrier, even on one structure."]}, "run_times": {"this_property": ["Our DFT code, r²SCAN single point (12 atoms, 4×4×4 k-mesh): 6 s on 4 vCPUs (AMD EPYC).", "Our DFT code, HSE06 single point with band energies (12 atoms, 32 k-points, bands at 3 k-points): 44 s on 16 vCPUs (AMD EPYC).", "Our DFT code, r²SCAN single point with band energies (12 atoms, 5×5×5 k-mesh, bands at 4 k-points): 7 s on 4 vCPUs (AMD EPYC).", "Our DFT code, r²SCAN DFPT Γ-point phonons, permittivity and Born charges with their ground state (12 atoms, 4×4×4 k-mesh, further k-points of its own for the field's response): 21 s on 16 vCPUs (AMD EPYC).", "pydefect, finite-size charge corrections, 27 runs: 2 to 3 s each on 4 vCPUs (AMD EPYC), summing to 75 s.", "Its runs, timed or not, include those on the perfect crystal, and the semilocal search for the defect's structures."]}}